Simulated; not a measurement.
{"formula": "BaCu6Te6S", "space_group": "P2", "property": "Bader charges", "method": {"name": "r²SCAN, with Bader's analysis of the density", "program": "our DFT code", "known_error": "In our tests on over 100 crystals, our DFT code's and VASP's mean charges of an element differed by 0.01 e in the median, and by about 0.3 e at most, in perchlorates, where our DFT code's match a calculation with all the electrons."}, "notes": ["Sites are numbered by element in the order of the structure's list, and are given only where an element's atoms differ by 0.05 e or more.", "A Bader charge is not an oxidation state: in a salt it's usually smaller, and in an alloy it also counts how the atoms share the space.", "Our own script averages the atoms' charges, and gives any maximum of the density on a bond between two like atoms of a non-metal or metalloid to those atoms.", "Electrons between the atoms, as in an electride, count as an atom's unless the density has a maximum there.", "The values leave out spin–orbit coupling.", "The remaining notes are on the crystal's structure and ground state.", "r²SCAN puts Cu's and Ag's filled d levels too high, so such a compound's gap is typically 0.6 to 1.1 eV too narrow, and can close."], "structure": {"cell": {"a": 6.897, "b": 6.919, "c": 6.986, "beta": 90.81}, "sites": [["Ba", "1a", 0, 0, 0], ["Cu", "2e", 0.2928, 0.3095, 0.6936], ["Cu", "2e", 0.315, 0.3144, 0.3132], ["Cu", "2e", 0.3113, 0.6949, 0.6967], ["Te", "1c", 0.5, 0.206, 0], ["Te", "1c", 0.5, 0.798, 0], ["Te", "2e", 0.0079, 0.5026, 0.2035], ["Te", "2e", 0.206, 0.9989, 0.5015], ["S", "1d", 0.5, 0.5106, 0.5]], "relaxed_in": "r²SCAN", "starting_structure": "a calculated one from the Materials Project"}, "values": {"mean_charges_e": {"Ba": 1.41, "Cu": 0.26, "Te": -0.36, "S": -0.86}, "charges_of_unlike_sites_e": {"Cu1": 0.23, "Cu2": 0.27, "Cu3": 0.29, "Te1": -0.35, "Te2": -0.41, "Te3": -0.34, "Te4": -0.35}, "mean_basin_volumes_Å3": {"Ba": 27.1, "Cu": 14.5, "Te": 33.2, "S": 20.1}}, "ground_state": {"method": "r²SCAN", "program": "our DFT code", "energy_above_hull_meV_per_atom": 21, "magnetic_order": "none"}, "run_times": {"this_property": ["Our DFT code, r²SCAN single point with Bader charges (14 atoms, 250 k-points): 44 s on 16 vCPUs (AMD EPYC)."]}}